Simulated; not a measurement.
{"formula": "Y2Pd2Sn", "space_group": "P4/mbm", "property": "plasma frequency and Fermi velocity", "method": {"name": "r²SCAN", "program": "The DFT code and BoltzTraP2 26.3.1", "known_error": "In our tests on 28 metals, its plasma frequencies missed the measured ones by 13% in the median and were mostly too high, most of all in the magnets Fe and FeSn, at 1.7 and 2.6 times the measured."}, "notes": ["BoltzTraP2 interpolated the bands from 616 irreducible k-points. The sums over the Fermi surface are at 300 K, without spin–orbit coupling. The plasma frequency is Drude's, unscreened. All electrons are taken to have one mean free path λ, which isn't calculated. Correlations that make electrons heavier are left out."], "caution": "The crystal's structure or ground state is in some doubt; see the notes after the results.", "values": {"plasma_frequency_eV": 4.18, "rms_fermi_velocity_1e5_m_per_s": 5.46, "resistivity_times_mean_free_path_1e-16_ohm_m2": 16.6, "lowest_plasma_frequency_eV": 3.44, "highest_plasma_frequency_eV": 5.37, "resistivity_times_mean_free_path_along_best_axis_1e-16_ohm_m2": 11.3, "resistivity_times_mean_free_path_along_worst_axis_1e-16_ohm_m2": 21.5}, "structure": {"cell": {"a": 7.673, "c": 3.722}, "sites": [["Y", "4g", 0.1748, 0.6748, 0], ["Pd", "4h", 0.3731, 0.8731, 0.5], ["Sn", "2b", 0, 0, 0.5]], "relaxed_in": "r²SCAN", "starting_structure": "a calculated one from the Alexandria database"}, "ground_state": {"method": "r²SCAN", "program": "dft", "energy_above_hull_meV_per_atom": 0, "magnetic_order": "none"}, "notes_on_the_results": {"notes": ["The plasma frequency is 3.44 eV in the ab plane and 5.37 along c, with a root mean square of 4.18. On their own k-mesh, these sums have 0.49 states per eV and atom at the Fermi level.", "The resistivity times λ is 21.5 × 10⁻¹⁶ Ω m² in the ab plane and 11.3 along c, with a harmonic mean of 16.6.", "The remaining notes are on the crystal's structure and ground state.", "Learned potentials relaxed some other structures of this formula and put them higher, and DFT didn't calculate them, so one may still be lower."]}, "run_times": {"this_property": ["r²SCAN single point with band energies (10 atoms, 275 k-points, bands at 48 k-points): 21 s on 4 vCPUs (AMD EPYC).", "r²SCAN single point with band energies, 6 runs (10 atoms, 275 k-points): from 11 s (bands at 106 k-points) to 27 s (bands at 616 k-points) on 16 vCPUs (AMD EPYC), summing to 1.8 min.", "BoltzTraP2, band interpolation and Boltzmann transport, 4 runs (10 atoms, 9 bands): from 3 s (48 irreducible k-points) to 6 s (616 irreducible k-points) on 4 vCPUs (AMD EPYC), summing to 17 s.", "Together these used 31 vCPU-minutes."]}}